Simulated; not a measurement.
{"formula": "Li(NH3)I", "space_group": "Cmc2_1", "property": "spontaneous polarisation and its reversal", "method": {"name": "r²SCAN+rVV10, by the Berry phase along a path from a relaxed non-polar structure, at 0 K", "program": "The DFT code, with our own scripts for that structure, the path, the branch and the barrier", "known_error": "The error of these figures isn't known, since our tests against measurement counted no such run."}, "notes": ["References were sought only in the crystal's primitive cell. An antipolar order that needs a larger cell wasn't tried, and could lie far lower, even below the crystal.", "The search can miss a real ferroelectric, as in our tests it did NaNO₂, which reverses by turning its groups.", "The values leave out spin–orbit coupling.", "The remaining notes are on the crystal's structure and ground state.", "The gap in r²SCAN+rVV10 is typically 20 to 30% too narrow, by our tests.", "With spin–orbit coupling a gap in r²SCAN+rVV10 is usually too narrow, so it needn't be nearer the real one than the gap without."], "caution": "Some of these results are doubtful; see the notes after them.", "structure": {"cell": {"a": 4.523, "b": 14.207, "c": 5.894}, "sites": [["Li", "4a", 0, 0.1739, 0], ["N", "4a", 0, 0.0726, 0.235], ["H", "4a", 0, 0.1023, 0.3921], ["H", "8b", 0.179, 0.0292, 0.2305], ["I", "4a", 0, 0.3468, 0.2243]], "relaxed_in": "r²SCAN+rVV10", "starting_structure": "a calculated one from the Materials Project"}, "values": {"spontaneous_polarisation_μC_per_cm2": null, "switching_barrier_upper_bound_meV_per_atom": null, "polar_well_depth_upper_bound_meV_per_atom": null, "ideal_switching_field_upper_bound_MV_per_cm": null}, "ground_state": {"method": "r²SCAN+rVV10", "program": "dft", "energy_above_hull_meV_per_atom": 0, "magnetic_order": "none"}, "notes_on_the_results": {"notes": ["This run failed a check, so its figures are only in these notes, as calculated, and aren't given as values. The route that was found is so long and so high that it says little of the crystal's own polarisation.", "The polarisation came out as 7.6 μC/cm², along +c. The polarisation is the change from the reference, a non-polar structure halfway to the reversed crystal, on the one branch that the Berry phase follows over 10 points of a path from there to the crystal, which are interpolated and not relaxed. It is the charge that this route carries, and one that moves other atoms, or turns whole molecules, can give another size or the opposite sign.", "Relaxed with its symmetry held, the reference has space group Cmcm, and came out 461 meV per atom above the crystal.", "With its own axes and origin, it has a = 5.872 Å, b = 10.903 Å and c = 5.138 Å, with Li at 4c (0, 0.1782, 0.25), N at 4a (0, 0, 0), H at 4c (0, 0.9841, 0.25), H at 8e (0.1726, 0, 0) and I at 4c (0, 0.6638, 0.25).", "From the reference to the crystal, the crystal's sites move along the polarisation by Li +0.09, N 0.00, H1 −0.55, H2 −0.03 and I −1.54 Å, measured from the mean of the N atoms.", "Barrier to reversal: 461 meV per atom, since the reference is the top of the path. Another route could be easier.", "No switching field is given, since the polarisation, as interpolated over 8 even steps, grows only slowly along part of the path, or falls there.", "The path has a gap at every point that was calculated, and the reference's is 3.66 eV.", "Another reference, in space group Cmcm, lies 515 meV per atom above the crystal. Its unrelaxed path's barrier is 515 meV per atom. By that route the polarisation would be 42.3 μC/cm² along −c, since other atoms end in other places, and so more or less charge is carried across the crystal.", "The search found only far references, which take a large shear, or a shift of over 1.2 Å for some atom or 0.56 Å as a root mean square. A real crystal may well not switch by so long a route.", "A path with a barrier of over 300 meV per atom doesn't show that a field could reverse the crystal.", "The remaining notes are on the crystal's structure and ground state.", "The crystal's relaxation began in space group P2_1 with 12 atoms in the primitive cell, and ended within 0.03 Å of the higher symmetry of space group Cmc2_1."]}, "run_times": {"this_property": ["The learned potential PET-OMat, screening of polarisation-switching paths (12 atoms, 2 paths): 14 s on 4 vCPUs (Intel Xeon).", "r²SCAN+rVV10 relaxation, 4 runs (12 atoms): from 12 s (72 k-points, 5 steps) to 30 s (48 k-points, 12 steps) on 4 vCPUs (Intel Xeon), summing to 85 s.", "r²SCAN+rVV10 relaxation (12 atoms, 216 k-points, 2 steps): 6 s on 16 vCPUs (AMD EPYC).", "r²SCAN+rVV10 single point (12 atoms, 240 k-points): 12 s on 4 vCPUs (Intel Xeon).", "r²SCAN+rVV10 single point with band energies, 2 runs (12 atoms): 5 s (72 k-points, bands at 84 k-points) and 5 s (48 k-points, bands at 74 k-points) on 16 vCPUs.", "r²SCAN+rVV10 single point with band energies, 2 runs (12 atoms): 7 s (48 k-points, bands at 9 k-points) and 8 s (72 k-points, bands at 28 k-points) on 4 vCPUs (Intel Xeon).", "r²SCAN+rVV10 single point with Berry-phase polarisation, 19 runs (12 atoms, 180 k-points): 9 to 26 s each on 4 vCPUs, summing to 4.4 min.", "Together these used 30 vCPU-minutes."]}}